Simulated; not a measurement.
{"formula": "Ca4AsNTe", "space_group": "Cmcm", "property": "band gap under pressure", "method": {"name": "r²SCAN+rVV10, from cells of slightly less and more volume with the shape and atoms relaxed, at 0 K", "program": "dft", "known_error": "In our tests of r²SCAN on nine mostly stiff crystals without moments, the gap's dE/d ln V was on average 1.0 eV from the measured one and its dE/dP 7 meV per GPa, though a soft crystal's error per GPa can be many times that."}, "notes": ["The slopes leave out spin–orbit coupling, which can change them.", "The remaining notes are on the crystal's structure and ground state.", "Without spin–orbit coupling, a narrow gap in r²SCAN+rVV10 of a compound of Sb, Te, Hg or Tl can be too wide as well as too narrow."], "values": {"gap_slope_with_pressure_meV_per_GPa": -43.7, "gap_slope_with_log_volume_eV": 2.46, "least_direct_gap_slope_with_log_volume_eV": 1.88, "hydrostatic_bulk_modulus_GPa": 56.2}, "structure": {"cell": {"a": 6.635, "b": 15.467, "c": 6.642}, "sites": [["Ca", "4c", 0, 0.0831, 0.25], ["Ca", "4c", 0, 0.4031, 0.25], ["Ca", "8d", 0.25, 0.25, 0], ["As", "4c", 0, 0.8872, 0.25], ["N", "4c", 0, 0.2505, 0.25], ["Te", "4c", 0, 0.6042, 0.25]], "relaxed_in": "r²SCAN+rVV10", "starting_structure": "a calculated one from the Alexandria database"}, "ground_state": {"method": "r²SCAN+rVV10", "program": "dft", "energy_above_hull_meV_per_atom": 8, "band_gap_eV": 1.02, "band_gap_with_spin_orbit_eV": 0.96, "magnetic_order": "none"}, "notes_on_the_results": {"notes": ["With 2% less and more volume (steps of 0.02 in ln V), and the shape and atoms relaxed, the pressure changes by +1.17 and −1.07 GPa, which is a bulk modulus of 56.2 GPa. Each 1% of volume changes a by 0.34%, b by 0.33% and c by 0.33%.", "The r²SCAN+rVV10 gap changes by −49 meV when squeezed and by +49 meV when stretched, so dE/d ln V is 2.46 eV and dE/dP is −43.7 meV per GPa.", "The least direct gap changes by −38 meV when squeezed and by +38 meV when stretched, so its dE/d ln V is 1.88 eV and its dE/dP is −33.5 meV per GPa."]}, "run_times": {"this_property": ["r²SCAN+rVV10 relaxation in a fixed cell, 6 runs (14 atoms, 120 k-points): from 11 s (1 step) to 19 s (4 steps) on 16 vCPUs (AMD EPYC), summing to 92 s.", "r²SCAN+rVV10 single point with band energies, 3 runs (14 atoms, bands at 53 k-points): from 10 s to 13 s (both of those: 36 k-points) on 16 vCPUs (AMD EPYC), summing to 35 s.", "Together these used 34 vCPU-minutes."]}}